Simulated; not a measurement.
{"formula": "La5GeBi2", "space_group": "Pbam", "property": "relaxed structure and formation energy", "method": {"name": "r²SCAN+rVV10", "program": "our DFT code", "known_error": "On compounds with a large volume per atom in our tests, it missed measured formation enthalpies by 0.06 eV per atom and volumes by 1.7% on average. Its competing phases and elements may have used any of our builds. Put on one zero, their energies agreed within 0.13 meV per atom in nine of ten, but about one magnetic run in fifty ended in another state."}, "notes": ["A learned potential took the relaxation's first steps, and DFT finished it. No distortion of lower symmetry was looked for, except any that an order of spins or orbitals brings, so the crystal may be unstable against one.", "The values with spin–orbit coupling rest on a further run, with no atom moved and the spins started along c. All the others leave it out. In our tests on six compounds, our DFT code and VASP differed by 0.01 eV per atom on average in the coupling's effect on the formation energy.", "The hull is built from a list of measured and predicted phases of these elements, in the same method. Most of those were relaxed by a learned potential and then loosely by DFT, which in a few left the potential's cell as it was.", "Without spin–orbit coupling, which lowers free atoms of Tl, Pb, Bi and Po, the cohesive energy is too high.", "The states at the Fermi level are averaged over about 0.1 eV.", "A label such as La1 counts that element's sites, in the structure's order.", "The formation energy is relative to double hcp La, diamond Ge and rhombohedral Bi."], "caution": "Some of these results are doubtful; see the notes after them.", "values": {"formation_energy_eV_per_atom": -0.972, "energy_above_hull_meV_per_atom": 22, "cohesive_energy_eV_per_atom": 4.76, "band_gap_eV": 0.0, "states_at_fermi_level_per_eV_per_atom": 0.91, "unenhanced_sommerfeld_coefficient_mJ_per_K2_per_mol_of_atoms": 2.14, "density_g_per_cm3": 7.44, "volume_Å3_per_atom": 33.05, "magnetic_order": "antiferromagnetic", "kind_of_order_is_decided_in_this_method": true, "net_moment_μB_per_formula_unit": 0.0, "formation_energy_with_spin_orbit_eV_per_atom": -0.959, "band_gap_with_spin_orbit_eV": 0.0, "states_at_fermi_level_with_spin_orbit_per_eV_per_atom": 0.91, "dimensions_of_bonding": 3, "is_polar": false, "nearest_neighbours_Å": {"La–Ge": 2.95, "La–Bi": 3.37}, "neighbours": {"La1": "4 Bi at 3.37 Å and 8 La (4 at 3.55, 2 at 4.03 and 2 at 4.14 Å)", "La2": "1 Ge at 2.95 Å, 4 Bi (2 at 3.37 and 2 at 3.39 Å) and 8 La at 4.03 to 4.27 Å", "La3": "2 Ge at 3.04 Å (101° apart), 3 La (2 at 3.55 and 1 at 3.88 Å) and 3 Bi (1 at 3.58, 1 at 3.61 and 1 at 3.62 Å)", "Ge": "6 La (2 at 2.95 and 4 at 3.04 Å) [octahedron, angles 79 to 101°]", "Bi": "9 La at 3.37 to 3.62 Å"}, "lowest_mixture_of_other_formulas": [{"formula": "La2Bi", "space_group": "I4/mmm", "share_of_atoms": 0.625, "formation_energy_eV_per_atom": -0.93, "structure_is_from": "the Materials Project"}, {"formula": "La4Ge3", "space_group": "I-43d", "share_of_atoms": 0.292, "formation_energy_eV_per_atom": -0.979, "structure_is_by_analogy": true}, {"formula": "LaBi", "space_group": "Fm-3m", "share_of_atoms": 0.083, "formation_energy_eV_per_atom": -1.305, "structure_is_from": "the Materials Project"}], "energy_above_that_mixture_meV_per_atom": 3}, "structure": {"cell": {"a": 8.614, "b": 13.128, "c": 4.677}, "sites": [["La", "2a", 0, 0, 0], ["La", "4g", 0.1363, 0.2935, 0], ["La", "4h", 0.2049, 0.5618, 0.5], ["Ge", "2c", 0, 0.5, 0], ["Bi", "4h", 0.0864, 0.8235, 0.5]], "relaxed_in": "r²SCAN+rVV10", "before_relaxation": {"source": "a calculated one from the Alexandria database", "space_group": "Pbam", "cell": {"a": 8.636, "b": 13.153, "c": 4.729}, "sites": [["La", "2a", 0, 0, 0], ["La", "4g", 0.1385, 0.2929, 0], ["La", "4h", 0.2027, 0.5627, 0.5], ["Ge", "2c", 0, 0.5, 0], ["Bi", "4h", 0.0853, 0.8246, 0.5]]}}, "notes_on_the_results": {"notes": ["The crystal lies 22 meV per atom above another structure of this formula, one built by analogy with a form of Ce₅GeBi₂, in space group Pnma. That structure has a formation energy of −0.994 eV per atom and 32.9 Å³ per atom, and is listed with 32 atoms in its primitive cell. On its own mesh of k-points, that structure's gap is zero in r²SCAN+rVV10 (a full calculation may find another magnetic order, and a gap that differs by about 1 eV).", "DFT often gives a metal weak moments that the real one lacks, so this one's may not be real."]}, "run_times": {"relaxation_and_ground_state": ["The learned potential PET-MAD, first guess at the structure, which DFT may not use (16 atoms): 14 s on 4 vCPUs (Intel Xeon).", "Our DFT code, r²SCAN+rVV10 single point (16 atoms, 24 k-points, spin-polarised): 2.5 min on 4 vCPUs (Intel Xeon).", "Our DFT code, r²SCAN+rVV10 single point, 10 runs: from 8 s (16 atoms, 108 k-points, light settings) to 2.2 min (16 atoms, 180 k-points, spin-polarised) on 16 vCPUs, summing to 9.3 min.", "Our DFT code, r²SCAN+rVV10 relaxation (16 atoms, 72 k-points, spin-polarised, 5 steps): 51 s on 16 vCPUs (AMD EPYC).", "Our DFT code, r²SCAN+rVV10 single point with band energies (16 atoms, 180 k-points, bands at 114 k-points, spin-polarised): 3.5 min on 16 vCPUs (AMD EPYC).", "Our DFT code, r²SCAN+rVV10 single point with density of states (16 atoms, 54 k-points, 432-point k-mesh for the density of states, spin-polarised): 93 s on 16 vCPUs (AMD EPYC).", "Our DFT code, r²SCAN+rVV10+SOC single point with density of states (16 atoms, 54 k-points, 432-point k-mesh for the density of states): 11 min on 16 vCPUs (Intel Xeon).", "Together these used 7.3 vCPU-hours."]}}